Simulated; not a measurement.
{"formula": "TlYCdCl6", "space_group": "P-31c", "property": "lattice thermal conductivity", "of": {"temperature_K": 300}, "method": {"name": "harmonic phonons by finite displacements in r²SCAN+rVV10", "program": "Our DFT code for the forces and phonopy 4.13 for the interpolation, with our own scripts for the force constants and sums", "known_error": "In our tests of r²SCAN, 11 of 136 crystals with a measured structure had an imaginary mode, and in 7 crystals whose lowest mode was at 20i to 73i cm⁻¹, VASP's lay within 9 cm⁻¹ of it."}, "notes": ["The vibrations are calculated without spin–orbit coupling, which can shift them with such heavy atoms.", "The remaining notes are on the crystal's structure and ground state.", "The gap of a halide in r²SCAN+rVV10 is typically 25 to 35% too narrow, by our tests."], "caution": "Some of these results are doubtful; see the notes after them.", "structure": {"cell": {"a": 6.872, "c": 13.321}, "sites": [["Tl", "2b", 0, 0, 0], ["Y", "2c", "1/3", "2/3", 0.25], ["Cd", "2d", "2/3", "1/3", 0.25], ["Cl", "12i", -0.0012, 0.3755, 0.1361]], "relaxed_in": "r²SCAN+rVV10", "starting_structure": "a calculated one from the Alexandria database"}, "values": {"conductivity_W_per_m_K": null}, "ground_state": {"method": "r²SCAN+rVV10", "program": "our DFT code", "energy_above_hull_meV_per_atom": 38, "magnetic_order": "none"}, "notes_on_the_results": {"notes": ["No conductivity was calculated, since the Boltzmann equation needs every phonon to be real.", "There are imaginary modes at 1 of the 4 wavevectors that were calculated. The lowest calculated mode is 9i cm⁻¹ at M. It has 46% of its kinetic energy on Tl, 32% on Cl, 12% on Cd and 11% on Y, and moves the atoms mostly perpendicular to c. So the crystal would probably distort at 0 K, unless zero-point motion prevents it. Heat can make such a structure stable, which harmonic phonons can't show."]}, "run_times": {"this_property": ["Our DFT code, r²SCAN+rVV10 single point (18 atoms, 24 k-points): 25 s on 4 vCPUs (Intel Xeon).", "Our DFT code, r²SCAN+rVV10 single point, 47 runs: from 6 s (18 atoms, 24 k-points) to 43 s (36 atoms, 12 k-points) on 16 vCPUs, summing to 18 min.", "Our DFT code, r²SCAN DFPT permittivity and Born charges with their ground state (18 atoms, 32 k-points, further k-points of its own for the field's response): 39 s on 16 vCPUs (Intel Xeon).", "phonopy, phonon spectrum and thermal properties from given force constants (18 atoms): 3 s on 4 vCPUs (AMD EPYC).", "phonopy, phonon density of states from given force constants (18 atoms): 2 s on 4 vCPUs (AMD EPYC).", "Together these used 5.1 vCPU-hours."]}}